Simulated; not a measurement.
{"what": "Modifying a surface, as before an etch: OH replaced by Br, on hydroxylated rutile SnO₂(110), with 4.7 terminal OH and 4.7 bridging OH per nm²", "coverage": "3 exchanges in the cell, which is 2.3 per nm², or 1/2 for each (1×1) cell of the unreconstructed face", "series": "The coverage changes, through 1, 3, 6, 9 and 12 in the cell.", "method": "Plane-wave PAW DFT in our DFT code, with a smooth cutoff centred on 570 eV, a Γ-centred 2×2 mesh, a dipole correction, and Gaussian smearing of 0.02 eV, extrapolated to zero. Slabs and gases were relaxed in r²SCAN+rVV10. RPBE, rev-vdW-DF2 and HSE06 are single points on the r²SCAN+rVV10 structures and lattice, and of those only rev-vdW-DF2 has dispersion. The cell keeps the untreated lattice, so a modified layer can be strained. Energies have no zero-point, thermal or spin–orbit terms, and none is a barrier. Each slab's energy had a search for lower electronic states, spin-polarised ones included (a lighter one in HSE06). Each gas is the lowest of a few shapes, in each functional's own lowest spin, which needn't be the measured ground state.", "starting_surface": "Sn₄₈H₂₄O₁₀₈, over 128.8 Å². The slab was cut from the bulk crystal, with 4 trilayers, of which the lowest 2 are held. Water was split on it, at places that were sought with the learned potential PET-MAD and ranked in r²SCAN+rVV10. Its back has the same ending, which is held too. Binding on this face changes with the number of layers. On the bare slab, split water is bound about 0.1 eV (6%) more weakly than with five or six.", "search": "Basin hopping with short anneals, on the learned potentials PET-MAD-XS and PET-MAD-S (1.6), which have no spin, tried 6,305 structures, with the added atoms on the surface, in its bonds and beneath it. The lowest structures at a lower coverage (repeated at other sites) and with other added elements were also tried here, first on a learned potential. The surface's own atoms could move, but none was added or lost beyond the exchange, which fixes only the net composition. A structure didn't count if a molecule had come off (but for a hydride that hydrogen bonds hold), if two like added atoms had bonded, if one lay among the held atoms, or if it stood over 6 Å above the starting top. DFT calculated 16 of them and relaxed 14, with PET-MAD-S choosing the optimiser's steps. The lowest in this cell needn't be the real surface's form, nor one that it can reach.", "known_errors": "This surface's values haven't been checked against measurements. On elemental metals, r²SCAN+rVV10 overbound 14 measured adatoms by a mean 12% of their bonds (0.41 eV), and RPBE erred by 5%. Against nine measured enthalpies of reactions among main-group gases, the bare electronic energies were off by a mean 2% (0.16 eV) in r²SCAN+rVV10, 8% in RPBE, 5% in rev-vdW-DF2 and 2% in HSE06. Against four of tungsten's fluorides, which also lack spin–orbit coupling, r²SCAN+rVV10 overbound by a mean 7% (0.9 eV). Removal energies haven't been checked against measurements, and aren't etch rates. They can jump by several eV between coverages, with how well the hole heals. Of about 1,600 whose remaining atoms another calculation also reached, a fifth were over 10% lower with the rest in its lowest known form. RPBE's removal energies can be far below the others'. In one test each on Si, TiN and HfO₂, relaxing the slabs in RPBE at its own volume raised them by 1, 5 and 19% (up to 0.65 eV), which closed under a fifth of that difference. A second search, twice as hard and from another seed, ended over 0.05 eV a cell above or below the first in 3 of 78 plain overlayers, and in 33 of 76 rebuilt layers. Those 33 differed by a median 3% of the mean reaction energy (0.04 eV), and four by over 10%. On the same structures and one k-point, VASP differed from our DFT code by a mean 0.7% in both 173 reaction energies (0.01 eV) and 100 removal energies (0.03 eV).", "lowest_structure_in_r²SCAN+rVV10": "The added atoms lie on the surface, and break none of its back bonds.", "reaction_energies_eV (negative is downhill)": [{"reaction": "OH(surface) + HBr(g) → Br(surface) + H₂O(g)", "mean_from_the_starting_surface": {"r²SCAN+rVV10": -0.45, "RPBE": -0.31, "rev-vdW-DF2": -0.41, "HSE06": -0.43}, "methods_on_its_sign": "they agree", "mean_from_1_to_3_in_the_cell": {"r²SCAN+rVV10": -0.42, "RPBE": -0.29, "rev-vdW-DF2": -0.38, "HSE06": -0.41}}, {"reaction": "OH(surface) + 1/2 Br₂(g) → Br(surface) + 1/2 O₂(g) + 1/2 H₂(g)", "mean_from_the_starting_surface": {"r²SCAN+rVV10": 1.51, "RPBE": 1.57, "rev-vdW-DF2": 1.57, "HSE06": 1.64}, "methods_on_its_sign": "they agree"}], "the_modified_layer": {"about": "All in r²SCAN+rVV10, as means over each group. For the surface's own atoms, two numbers are the values before and after the modification. Bonds are judged by distance. A back bond joins two of the starting surface's atoms, other than H and terminal groups, and counts as broken once it's 25% longer or another atom has gone into it. ICOHP (more negative for a stronger covalent bond, and not a bond energy) and the bond order ICOBI come from our DFT code's own, still provisional projection, and compare only between bonds of the same elements. Bader's charges are left out where their basins are in doubt. Löwdin's depend on the projection, and show only trends.", "added_atoms": [{"atoms": "3 Br, bonded to 1 Sn", "height_over_those_Å": 2.57, "Bader_charge_e": -0.54, "Löwdin_charge_e": -0.29, "Br–Sn": {"length_Å": 2.585, "ICOHP_eV": -4.31, "ICOBI": 0.64}}], "lowest_and_highest_added_atom_over_the_starting_top_Å": [0.19, 0.19], "mean_distance_to_the_nearest_like_added_atom_Å": {"Br": 6.4}, "the_surface's_atoms": [{"atoms": "3 Sn, bonded to 1 Br of the added atoms", "rise_Å": 0.01, "Bader_charge_e": [2.6, 2.49], "change_of_Löwdin_charge_e": -0.14, "back_bonds_an_atom": {"before": 5.0, "kept": 5.0}, "kept_back_bonds": {"to": "O", "length_Å": [2.078, 2.068], "ICOHP_eV": [-4.54, -4.56], "ICOBI": [0.476, 0.483]}}], "broken_back_bonds_in_the_cell": 0}, "levels_eV": {"about": "The edges are the highest filled and lowest empty levels on the mesh, from the vacuum over the top face. The whole slab's are often states of its untreated back, so the upper half's take only levels with a third or more of their weight above about the starting slab's middle, and can jump by 1 eV or more as a level crosses that share. They are a thin slab's, which may be surface states, and aren't the bulk's ionisation energy or electron affinity.", "edges": {"r²SCAN+rVV10": {"before": {"whole_slab": [-7.49, -5.21], "upper_half": [-7.49, -5.21]}, "after": {"whole_slab": [-7.32, -5.68], "upper_half": [-7.32, -5.68]}}, "HSE06": {"before": {"whole_slab": [-8.39, -5.0], "upper_half": [-8.39, -5.0]}, "after": {"whole_slab": [-7.93, -5.46], "upper_half": [-7.93, -5.46]}}}, "rise_of_the_vacuum_level_over_the_held_atoms'_potential": {"r²SCAN+rVV10": 0.48, "RPBE": 0.47, "rev-vdW-DF2": 0.43, "HSE06": 0.47}}, "other_structures": {"others_that_r²SCAN+rVV10_relaxed_to_within_0.01_to_0.2_eV_a_cell": 8}, "structure": {"about": "Relaxed in r²SCAN+rVV10, in Cartesian Å, and without its 126 deepest atoms.", "cell": [[11.709, 0.0, 0.0], [4.018, 10.997, 0.0], [0.0, 0.0, 34.0]], "added": ["Br 5.73 8.49 17.09", "Br 6.95 1.15 17.09", "Br 12.20 4.82 17.09"], "others": ["H 10.18 3.49 16.90", "H 3.72 7.16 16.90", "H 8.96 10.82 16.90", "O 2.90 6.92 16.43", "O 9.37 3.26 16.43", "O 8.14 10.59 16.43", "H 10.92 6.71 16.41", "H 4.45 10.38 16.41", "H 5.68 3.04 16.41", "H 13.70 8.29 16.19", "H 8.46 4.63 16.19", "H 3.22 0.96 16.19", "O 10.48 7.34 15.80", "O 11.70 0.00 15.80", "O 5.24 3.67 15.80", "O 13.18 9.06 15.78", "O 7.93 5.39 15.78", "O 2.69 1.73 15.78", "O 5.35 6.28 14.60", "O 10.60 9.95 14.60", "O 11.82 2.62 14.60", "O 7.98 8.12 14.59", "O 9.21 0.79 14.59", "O 2.74 4.46 14.59", "Sn 8.52 10.13 14.52", "Sn 9.75 2.80 14.52", "Sn 3.28 6.47 14.52", "Sn 7.14 0.95 14.52", "Sn 12.38 4.62 14.52", "Sn 5.92 8.28 14.52", "Sn 11.77 8.28 14.43", "Sn 6.53 4.62 14.43", "Sn 1.29 0.95 14.43", "Sn 14.39 10.11 14.43", "Sn 9.15 6.45 14.43", "Sn 3.90 2.78 14.43", "O 7.67 2.93 14.32", "O 12.91 6.60 14.32", "O 6.45 10.26 14.32", "O 3.88 8.47 14.29", "O 5.10 1.14 14.29", "O 10.35 4.80 14.29", "O 10.40 7.45 13.16", "O 11.63 0.12 13.16", "O 5.16 3.79 13.16", "O 13.03 9.27 13.15", "O 7.79 5.61 13.15", "O 2.54 1.94 13.15"]}, "run_times": ["r²SCAN+rVV10 relaxation of the starting surface in our DFT code, with other functionals' single points (180 atoms): 3,320 s on 16 vCPUs (Intel Xeon).", "r²SCAN+rVV10 relaxations of a gas in our DFT code, with other functionals' single points, 5 runs (2 to 3 atoms): 29 to 800 s each on 8 vCPUs (AMD EPYC).", "r²SCAN+rVV10 relaxations with the treatment undone, in our DFT code (180 atoms): 460 s on 16 vCPUs (Intel Xeon).", "HSE06 single points in our DFT code, from r²SCAN+rVV10's states (180 atoms): 2,795 s on 32 vCPUs (AMD EPYC 9755).", "basin hopping on the learned potentials PET-MAD-XS and PET-MAD-S (1.6), 2 runs (177 atoms): 3,736 to 5,121 s each on 16 vCPUs (AMD EPYC).", "r²SCAN+rVV10 relaxations of a coverage's candidates in our DFT code, with other functionals' single points (177 atoms): 16,697 s on 16 vCPUs (Intel Xeon).", "relaxations with a learned potential, and not DFT, 3 runs (177 atoms): 2 to 3 s each on one shared H100.", "a look for atoms to remove, on the learned potential PET-MAD-S (1.6): 3 s on 16 vCPUs (AMD EPYC).", "HSE06 single points in our DFT code, from r²SCAN+rVV10's states (177 atoms): 65 s on one H100."]}